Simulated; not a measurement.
{"series": "Reduction of As(V) with 1 × catecholate, at a net charge of q, to As(III), with a proton for each electron", "what_changes": "the net charge q, by protons", "about": "These values are gathered from the members' own records, and the series may have further members that aren't given here. A pair of members is compared in the methods that have both. The methods disagree on it if two put it in opposite orders, each by more than any stated margin, and it's otherwise too close to tell if one is within that margin. Signs are counted likewise. A percentage is null where the mean size is within the margin. Agreement between methods doesn't show that they're right.", "quantities": [{"quantity": "standard potential against the hydrogen electrode, in V, with 12 outer waters", "methods_and_checks": ["Single points in def2-TZVPD and SMD water, with any CCSD(T) in a local approximation (DLPNO) and near its basis limit, on B3LYP-D4's structures and vibrations of the lowest forms that a learned potential proposed, at 25 °C. Any CCSD(T) has ωB97M-V's outer waters. All methods share their arrangements, which scatter by about 6 kJ/mol a solute, so small differences between members may be chance. Against 76 potentials that were measured, or follow from measured constants, ωB97M-V's values with 12 outer waters were 0.20 V off on average (34% of their mean size), with a mean error of +0.12. The other methods' average misses were: PBE0-D3(BJ) 0.19, r²SCAN-D4 0.31, CCSD(T) 0.08 (on 12). Between like-charged cases that differ only in the ion or the ligand, the 104 changes were off by 35% of their measured mean size, and 96% of the 83 of 0.2 V or more had the right sign. Within one oxidation state, the 46 changes were off by 14% of their measured mean size, and 100% of the 35 of 0.2 V or more had the right sign. The check of ωB97M-V, whose marks were 0.3 V, 50% and 85%, was passed."], "members": [{"member": "q = −1", "note": "[As(C₆H₄O₂)(OH)₄]⁻ + 2 H⁺ + 2 e⁻ ⇌ [AsO(C₆H₄O₂)]⁻ + 3 H₂O.", "ωB97M-V": 0.42, "PBE0-D3(BJ)": 0.49, "r²SCAN-D4": 0.32, "CCSD(T)": 0.67}, {"member": "q = −2", "note": "[AsO₃(C₆H₅O₂)]²⁻ + 2 H⁺ + 2 e⁻ ⇌ [AsO(C₆H₄O₂)(OH)]²⁻ + H₂O.", "ωB97M-V": 0.34, "PBE0-D3(BJ)": 0.36, "r²SCAN-D4": 0.31, "CCSD(T)": 0.37}], "agreement": {"margin": 0.05, "all methods": {"on_each_member's_sign": {"agree": 2, "disagree": 0}, "on_each_pair's_order": {"agree": 0, "disagree": 0, "too_close_to_tell": 1}}, "PBE0-D3(BJ) against ωB97M-V": {"on_each_member's_sign": {"agree": 2, "disagree": 0}, "on_each_pair's_order": {"agree": 1, "disagree": 0}, "mean_difference": 0.045, "mean_absolute_difference_as_percent_of_the_mean_size": 11.8, "mean_absolute_difference_in_changes_between_members_as_percent_of_their_mean_size": 62.5}, "r²SCAN-D4 against ωB97M-V": {"on_each_member's_sign": {"agree": 2, "disagree": 0}, "on_each_pair's_order": {"agree": 0, "disagree": 0, "too_close_to_tell": 1}, "mean_difference": -0.065, "mean_absolute_difference_as_percent_of_the_mean_size": 17.1, "mean_absolute_difference_in_changes_between_members_as_percent_of_their_mean_size": 87.5}, "CCSD(T) against ωB97M-V": {"on_each_member's_sign": {"agree": 2, "disagree": 0}, "on_each_pair's_order": {"agree": 1, "disagree": 0}, "mean_difference": 0.14, "mean_absolute_difference_as_percent_of_the_mean_size": 36.8, "mean_absolute_difference_in_changes_between_members_as_percent_of_their_mean_size": 275.0}}}, {"quantity": "standard potential against the hydrogen electrode, in V, with no outer waters", "methods_and_checks": ["Single points in def2-TZVPD and SMD water, with any CCSD(T) in a local approximation (DLPNO) and near its basis limit, on B3LYP-D4's structures and vibrations of the lowest forms that a learned potential proposed, at 25 °C. Each species' form was chosen by ωB97M-V, allowing for outer waters, and so needn't be its lowest without them, or in another method. Against 76 potentials that were measured, or follow from measured constants, ωB97M-V's values with no outer waters were 0.47 V off on average (83% of their mean size), with a mean error of +0.43. The other methods' average misses were: PBE0-D3(BJ) 0.36, r²SCAN-D4 0.27, LC-ωPBE-D3(BJ) 0.44, CCSD(T) 0.29 (on 12). Between like-charged cases that differ only in the ion or the ligand, the 104 changes were off by 29% of their measured mean size, and 99% of the 83 of 0.2 V or more had the right sign. Within one oxidation state, the 46 changes were off by 18% of their measured mean size, and 100% of the 35 of 0.2 V or more had the right sign. The check of ωB97M-V, whose marks were 0.3 V, 50% and 85%, was missed."], "members": [{"member": "q = −1", "note": "[As(C₆H₄O₂)(OH)₄]⁻ + 2 H⁺ + 2 e⁻ ⇌ [AsO(C₆H₄O₂)]⁻ + 3 H₂O.", "ωB97M-V": 0.48, "PBE0-D3(BJ)": 0.48, "r²SCAN-D4": 0.34, "LC-ωPBE-D3(BJ)": 0.41, "CCSD(T)": 0.72}, {"member": "q = −2", "note": "[AsO₃(C₆H₅O₂)]²⁻ + 2 H⁺ + 2 e⁻ ⇌ [AsO(C₆H₄O₂)(OH)]²⁻ + H₂O.", "ωB97M-V": 0.26, "PBE0-D3(BJ)": 0.25, "r²SCAN-D4": 0.19, "LC-ωPBE-D3(BJ)": 0.17, "CCSD(T)": 0.3}], "agreement": {"margin": 0.05, "all methods": {"on_each_member's_sign": {"agree": 2, "disagree": 0}, "on_each_pair's_order": {"agree": 1, "disagree": 0}}, "PBE0-D3(BJ) against ωB97M-V": {"on_each_member's_sign": {"agree": 2, "disagree": 0}, "on_each_pair's_order": {"agree": 1, "disagree": 0}, "mean_difference": -0.005, "mean_absolute_difference_as_percent_of_the_mean_size": 1.4, "mean_absolute_difference_in_changes_between_members_as_percent_of_their_mean_size": 4.5}, "r²SCAN-D4 against ωB97M-V": {"on_each_member's_sign": {"agree": 2, "disagree": 0}, "on_each_pair's_order": {"agree": 1, "disagree": 0}, "mean_difference": -0.105, "mean_absolute_difference_as_percent_of_the_mean_size": 28.4, "mean_absolute_difference_in_changes_between_members_as_percent_of_their_mean_size": 31.8}, "LC-ωPBE-D3(BJ) against ωB97M-V": {"on_each_member's_sign": {"agree": 2, "disagree": 0}, "on_each_pair's_order": {"agree": 1, "disagree": 0}, "mean_difference": -0.08, "mean_absolute_difference_as_percent_of_the_mean_size": 21.6, "mean_absolute_difference_in_changes_between_members_as_percent_of_their_mean_size": 9.1}, "CCSD(T) against ωB97M-V": {"on_each_member's_sign": {"agree": 2, "disagree": 0}, "on_each_pair's_order": {"agree": 1, "disagree": 0}, "mean_difference": 0.14, "mean_absolute_difference_as_percent_of_the_mean_size": 37.8, "mean_absolute_difference_in_changes_between_members_as_percent_of_their_mean_size": 90.9}}}]}